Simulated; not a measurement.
{"formula": "Pb2CuO2BrCl", "space_group": "Cm", "property": "magnetic ground state among collinear orders", "method": {"name": "r²SCAN+rVV10", "program": "dft", "known_error": "On insulators without a U in our tests, it told rightly whether a magnet has a net moment or is an antiferromagnet in 124 of 135, missed measured ordered moments by 0.4 μB on average, and gave an order to 9 of 22 that really have none. Its competing phases and elements may have used any of our builds. Put on one zero, their energies agreed within 0.13 meV per atom in nine of ten, but about one magnetic run in fifty ended in another state."}, "notes": ["The moments are spins alone, and a site's is that within a sphere whose radius is about 0.4 of its atom's shortest bond.", "A label such as O1 counts that element's sites, in the structure's order.", "The values with spin–orbit coupling rest on a further run, with no atom moved and the spins started along c. All the others leave it out.", "r²SCAN binds monovalent Cu in oxides too weakly against divalent Cu and the metal, by about 0.1 eV for each Cu atom in our test against measurement. So it makes Cu₂O unstable against CuO and Cu, though the real one is stable. r²SCAN binds monovalent Cu in halides too weakly against divalent Cu and the metal, by 0.3 to 0.5 eV for each Cu atom in our tests against measurement. So it makes the real CuCl, CuBr and CuI unstable, and halides with less Cu too stable.", "Without a U, the gap in r²SCAN+rVV10 of a compound with moments on an open d shell can be several times too narrow."], "caution": "Some of these results are doubtful; see the notes after them.", "values": {"magnetic_order": "antiferromagnetic", "kind_of_order_is_decided_in_this_method": true, "net_moment_μB_per_formula_unit": 0.0, "site_moments_μB": {"Cu": [0.6, -0.6], "O1": [0.07, -0.07], "O2": [0.07, -0.07], "Br": [0.07, -0.07], "Cl": [0.07, -0.07]}, "with_spin_orbit": {"sizes_of_spin_moments_μB": {"Cu": 0.59}}, "without_it_on_the_same_k_points": {"sizes_of_spin_moments_μB": {"Cu": 0.6}}, "list_of_orders": [{"order": "the ground state's order (spins opposed in none of the Cu–Cu pairs at 3.79 Å, all at 6.06 Å and all at 6.92 Å)", "energy_meV_per_magnetic_atom": -4.7}, {"order": "spins opposed in none of the Cu–Cu pairs at 3.79 Å, none at 6.06 Å and all at 6.92 Å", "energy_meV_per_magnetic_atom": -4.6}, {"order": "spins opposed in all of the Cu–Cu pairs at 3.79 Å, half at 6.06 Å and half at 6.92 Å", "energy_meV_per_magnetic_atom": -1.7}, {"order": "spins opposed in none of the Cu–Cu pairs at 3.79 Å, all at 6.06 Å and none at 6.92 Å", "energy_meV_per_magnetic_atom": -1.5}, {"order": "parallel spins", "energy_meV_per_magnetic_atom": 0}]}, "structure": {"cell": {"a": 11.522, "b": 3.791, "c": 7.602, "beta": 122.19}, "sites": [["Pb", "2a", 0, 0, 0], ["Pb", "2a", 0.3749, 0, 0.5195], ["Cu", "2a", 0.186, 0, 0.7527], ["O", "2a", 0.0065, 0, 0.6966], ["O", "2a", 0.3682, 0, 0.82], ["Br", "2a", 0.7528, 0, 0.0583], ["Cl", "2a", 0.6266, 0, 0.4818]], "relaxed_in": "r²SCAN+rVV10", "starting_structure": "a calculated one from the Open Quantum Materials Database"}, "ground_state": {"method": "r²SCAN+rVV10", "program": "dft", "energy_above_hull_meV_per_atom": 27}, "notes_on_the_results": {"notes": ["By their coarse meshes of k-points, the list's energies can be several meV off.", "Spins are parallel out to 3.79 Å, and opposed in all of the Cu–Cu pairs at 6.07 Å and in all at 6.92 Å. The spins form alternating (100) layers, 4.9 Å apart.", "This is the lowest state found from six collinear starts. The list's distances and energies, per Cu, are from rougher runs with fewer k-points, on the structure relaxed from parallel spins. With the two compared states relaxed and with the full k-points, this state lies 4.7 meV per Cu below parallel spins. The list leaves out the state without moments, which lies at +298."]}}